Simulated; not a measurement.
{"formula": "Cu3Ti3NbO12", "space_group": "R-3", "property": "relaxed structure and formation energy", "method": {"name": "r²SCAN", "program": "dft", "known_error": "On oxides and halides in our tests, it missed measured formation enthalpies by 0.07 eV per atom and volumes by 1% on average. Its competing phases and elements may have used any of our builds. Put on one zero, their energies agreed within 0.13 meV per atom in nine of ten, but about one magnetic run in fifty ended in another state."}, "notes": ["A learned potential took the relaxation's first steps, and DFT finished it. No distortion of lower symmetry was looked for, except any that an order of spins or orbitals brings, so the crystal may be unstable against one.", "The hull is built from a list of measured and predicted phases of these elements, in the same method. Most of those were relaxed by a learned potential and then loosely by DFT, which in a few left the potential's cell as it was.", "In our tests the cohesive energies of 22 transition metals missed by 0.4 eV per atom on average, and a compound carries its elements' errors in proportion.", "The states at the Fermi level are averaged over about 0.1 eV.", "A label such as O1 counts that element's sites, in the structure's order.", "The formation energy is relative to fcc Cu, ω-Ti (lower in r²SCAN than its usual form), bcc Nb and O₂ molecules.", "Our list of phases has no other structure of this formula, so none was compared.", "The relaxed crystal is itself among the listed phases, one from the Materials Project.", "Without a U, r²SCAN can turn an insulating oxide or halide with moments into a metal.", "r²SCAN can give a metal moments that are too large, or that the real one lacks, and can choose the wrong order."], "caution": "Some of these results are doubtful; see the notes after them.", "values": {"formation_energy_eV_per_atom": -2.299, "energy_above_hull_meV_per_atom": 53, "cohesive_energy_eV_per_atom": 5.79, "band_gap_eV": 0.0, "states_at_fermi_level_per_eV_per_atom": 0.15, "unenhanced_sommerfeld_coefficient_mJ_per_K2_per_mol_of_atoms": 0.36, "density_g_per_cm3": 5.12, "volume_Å3_per_atom": 10.57, "magnetic_order": "antiferromagnetic", "kind_of_order_is_decided_in_this_method": false, "net_moment_μB_per_formula_unit": 0.0, "dimensions_of_bonding": 3, "is_polar": false, "nearest_neighbours_Å": {"Cu–O": 1.9, "Ti–O": 1.96, "Nb–O": 1.98}, "neighbours": {"Cu": "8 O (4 at 1.90 to 1.91 and 4 at 2.73 to 2.74 Å) [CuO₄ square]", "Ti": "6 O (2 at 1.96, 2 at 1.97 and 2 at 1.98 Å) [TiO₆ octahedron]", "Nb": "6 O at 1.98 Å [NbO₆ octahedron]", "O1": "2 Cu at 1.91 and 2.74 Å, 1 Ti at 1.97 Å and 1 Nb at 1.98 Å", "O2": "2 Cu at 1.90 and 2.73 Å and 2 Ti at 1.96 and 1.98 Å"}, "shortest_distances_of_other_pairs_Å": {"Cu–Ti": 3.17, "Cu–Nb": 3.2, "Cu–Cu": 3.69, "Ti–Ti": 3.69, "Ti–Nb": 3.69}, "lowest_mixture_of_other_formulas": [{"formula": "TiO2", "space_group": "I4_1/amd", "share_of_atoms": 0.474, "formation_energy_eV_per_atom": -3.326, "structure_is_from": "the Materials Project"}, {"formula": "Cu3O4", "space_group": "P2_1/c", "share_of_atoms": 0.184, "formation_energy_eV_per_atom": -0.668, "structure_is_by_analogy": true}, {"formula": "Nb2O5", "space_group": "C2/c", "share_of_atoms": 0.184, "formation_energy_eV_per_atom": -2.889, "structure_is_from": "the Materials Project"}, {"formula": "CuO", "space_group": "C2/c", "share_of_atoms": 0.158, "formation_energy_eV_per_atom": -0.771, "structure_is_from": "the Materials Project"}], "energy_above_that_mixture_meV_per_atom": 53}, "structure": {"cell": {"a": 10.466, "c": 6.35}, "sites": [["Cu", "9d", 0.5, 0, 0.5], ["Ti", "9e", 0.5, 0, 0], ["Nb", "3a", 0, 0, 0], ["O", "18f", 0.0144, 0.1646, 0.1727], ["O", "18f", 0.0447, 0.2697, 0.5891]], "relaxed_in": "r²SCAN", "before_relaxation": {"source": "a calculated one from the Materials Project", "space_group": "R-3", "cell": {"a": 10.587, "c": 6.416}, "sites": [["Cu", "9d", 0.5, 0, 0.5], ["Ti", "9e", 0.5, 0, 0], ["Nb", "3a", 0, 0, 0], ["O", "18f", 0.0145, 0.1653, 0.1735], ["O", "18f", 0.0446, 0.269, 0.589]]}}, "notes_on_the_results": {"notes": ["Through its 8 O, Cu shares edges with 4 Cu, 6 Ti and 2 Nb. Through its 6 O, Ti shares edges with 6 Cu, and corners with 4 Ti (Ti–O–Ti 139°) and 2 Nb. Through its 6 O, Nb shares edges with 6 Cu, and corners with 6 Ti.", "The TiO₂ in the mixture lies 14 meV per atom below its usual form, which is in space group P4_2/mnm (COD 9001681).", "The magnetic order is undecided, since the lowest states are too close to rank with confidence.", "In its magnetic order, a distortion strains the crystal by up to 1.1% and shifts atoms by up to 0.04 Å, which is averaged out in the structure that is given. Before that averaging, 1/3 of Cu has 8 O (4 at 1.85 and 4 at 2.77 Å) and 2/3 has 8 O (4 at 1.94 and 4 at 2.72 Å)."]}, "run_times": {"relaxation_and_ground_state": ["The learned potential PET-MAD, first guess at the structure, which DFT may not use (19 atoms): 18 s on 4 vCPUs (AMD EPYC).", "r²SCAN single point, 2 runs (19 atoms): 10 s (5×5×5 k-mesh, light settings) and 13 s (54 k-points, spin-polarised) on 4 vCPUs (AMD EPYC).", "r²SCAN single point, 19 runs (spin-polarised): from 6 s (19 atoms, 5×5×5 k-mesh, light settings) to 2.9 min (38 atoms, 256 k-points) on 16 vCPUs (AMD EPYC), summing to 8.6 min.", "r²SCAN relaxation, 2 runs (spin-polarised): 18 s (19 atoms, 6×6×6 k-mesh, 5 steps) and 7.1 min (38 atoms, 256 k-points, 13 steps) on 16 vCPUs (AMD EPYC).", "r²SCAN single point, 5 runs (38 atoms, spin-polarised): from 89 s (256 k-points) to 7.9 min (576 k-points) on 16 vCPUs (Intel Xeon), summing to 19 min.", "r²SCAN relaxation (38 atoms, 100 k-points, spin-polarised, 5 steps): 3.3 min on 16 vCPUs (Intel Xeon).", "r²SCAN single point with band energies (38 atoms, 256 k-points, bands at 319 k-points, spin-polarised): 4.0 min on 16 vCPUs (AMD EPYC).", "Together these used 11 vCPU-hours."]}}